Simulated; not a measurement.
{"formula": "Ba2Pd4ZnGa3", "space_group": "P-4m2", "property": "Bader charges", "method": {"name": "r²SCAN, with Bader's analysis of the density", "program": "our DFT code", "known_error": "In our tests on over 100 crystals, our DFT code's and VASP's mean charges of an element differed by 0.01 e in the median, and by about 0.3 e at most, in perchlorates, where our DFT code's match a calculation with all the electrons."}, "notes": ["Sites are numbered by element in the order of the structure's list, and are given only where an element's atoms differ by 0.05 e or more.", "A Bader charge is not an oxidation state: in a salt it's usually smaller, and in an alloy it also counts how the atoms share the space.", "Our own script averages the atoms' charges, and gives any maximum of the density on a bond between two like atoms of a non-metal or metalloid to those atoms.", "Electrons between the atoms, as in an electride, count as an atom's unless the density has a maximum there."], "values": {"mean_charges_e": {"Ba": 1.27, "Pd": -0.82, "Zn": 0.18, "Ga": 0.18}, "charges_of_unlike_sites_e": {"Pd1": -0.71, "Pd2": -0.71, "Pd3": -0.92}, "mean_basin_volumes_Å3": {"Ba": 25.0, "Pd": 23.2, "Zn": 16.4, "Ga": 17.6}}, "structure": {"cell": {"a": 4.526, "c": 10.337}, "sites": [["Ba", "2g", 0, 0.5, 0.2485], ["Pd", "1a", 0, 0, 0], ["Pd", "1b", 0.5, 0.5, 0], ["Pd", "2g", 0, 0.5, 0.6254], ["Zn", "1c", 0.5, 0.5, 0.5], ["Ga", "1d", 0, 0, 0.5], ["Ga", "2g", 0, 0.5, 0.8836]], "relaxed_in": "r²SCAN", "starting_structure": "a calculated one from the Alexandria database"}, "ground_state": {"method": "r²SCAN", "program": "our DFT code", "energy_above_hull_meV_per_atom": 29, "magnetic_order": "none"}, "run_times": {"this_property": ["Our DFT code, r²SCAN single point with Bader charges (10 atoms, 432 k-points): 33 s on 4 vCPUs (AMD EPYC)."]}}